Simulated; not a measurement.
{"formula": "CuAl2(SeO3)4", "space_group": "P2_1/c", "property": "relaxed structure and formation energy", "method": {"name": "r²SCAN+rVV10", "program": "dft", "known_error": "On layered crystals in our tests, it missed measured formation enthalpies by 0.08 eV per atom and volumes by 1.9% on average. Its competing phases and elements may have used any of our builds. Put on one zero, their energies agreed within 0.13 meV per atom in nine of ten, but about one magnetic run in fifty ended in another state."}, "notes": ["A learned potential took the relaxation's first steps, and DFT finished it. No distortion of lower symmetry was looked for, except any that an order of spins or orbitals brings, so the crystal may be unstable against one.", "The hull is built from a list of measured and predicted phases of these elements, in the same method. Most of those were relaxed by a learned potential and then loosely by DFT, which in a few left the potential's cell as it was.", "In our tests the cohesive energies of 22 transition metals missed by 0.4 eV per atom on average, and a compound carries its elements' errors in proportion.", "A label such as Cu1 counts that element's sites, in the structure's order.", "The formation energy is relative to fcc Cu, fcc Al, trigonal Se and O₂ molecules.", "Our list of phases has no other structure of this formula, so none was compared.", "r²SCAN binds monovalent Cu in oxides too weakly against divalent Cu and the metal, by about 0.1 eV for each Cu atom in our test against measurement. So it makes Cu₂O unstable against CuO and Cu, though the real one is stable.", "Without a U, the gap in r²SCAN+rVV10 of a compound with moments on an open d shell can be several times too narrow.", "r²SCAN+rVV10 can choose the wrong magnetic order, or give one to a crystal that really has none."], "caution": "Some of these results are doubtful; see the notes after them.", "structure": {"cell": {"a": 16.631, "b": 4.501, "c": 14.659, "beta": 115.49}, "sites": [["Cu", "2a", 0, 0, 0], ["Cu", "2b", 0.5, 0, 0], ["Al", "4e", 0.0771, 0.0866, 0.728], ["Al", "4e", 0.4215, 0.6077, 0.1537], ["Se", "4e", 0.1075, 0.6115, 0.9012], ["Se", "4e", 0.1812, 0.5742, 0.6643], ["Se", "4e", 0.3184, 0.1, 0.9886], ["Se", "4e", 0.3935, 0.1355, 0.2977], ["O", "4e", 0.0089, 0.744, 0.3962], ["O", "4e", 0.0398, 0.1081, 0.2981], ["O", "4e", 0.0946, 0.6958, 0.1472], ["O", "4e", 0.1285, 0.0819, 0.0475], ["O", "4e", 0.1414, 0.6187, 0.3472], ["O", "4e", 0.1745, 0.1886, 0.2446], ["O", "4e", 0.3224, 0.6768, 0.5703], ["O", "4e", 0.3572, 0.0931, 0.7111], ["O", "4e", 0.3694, 0.5573, 0.4213], ["O", "4e", 0.4074, 0.1846, 0.5598], ["O", "4e", 0.4589, 0.5822, 0.7568], ["O", "4e", 0.4934, 0.2242, 0.8871]], "relaxed_in": "r²SCAN+rVV10", "before_relaxation": {"source": "a guess, made by putting other elements into another crystal's structure, and relaxing or resizing it with learned potentials", "space_group": "P2_1/c", "cell": {"a": 17.075, "b": 4.56, "c": 14.869, "beta": 115.27}, "sites": [["Cu", "2a", 0, 0, 0], ["Cu", "2b", 0.5, 0, 0], ["Al", "4e", 0.0754, 0.1036, 0.7284], ["Al", "4e", 0.4241, 0.6189, 0.1552], ["Se", "4e", 0.1037, 0.6322, 0.898], ["Se", "4e", 0.1762, 0.5895, 0.6656], ["Se", "4e", 0.3236, 0.1071, 0.9938], ["Se", "4e", 0.3965, 0.1488, 0.2968], ["O", "4e", 0.0077, 0.7291, 0.3949], ["O", "4e", 0.0385, 0.084, 0.2961], ["O", "4e", 0.0936, 0.6803, 0.1506], ["O", "4e", 0.1252, 0.0628, 0.0502], ["O", "4e", 0.1366, 0.5942, 0.3472], ["O", "4e", 0.1699, 0.1734, 0.2441], ["O", "4e", 0.3287, 0.6631, 0.576], ["O", "4e", 0.3628, 0.0755, 0.7146], ["O", "4e", 0.3742, 0.5469, 0.4279], ["O", "4e", 0.4079, 0.1709, 0.5621], ["O", "4e", 0.4608, 0.5648, 0.7567], ["O", "4e", 0.4934, 0.2157, 0.8872]]}}, "values": {"formation_energy_eV_per_atom": -1.5, "energy_above_hull_meV_per_atom": 5, "cohesive_energy_eV_per_atom": 4.48, "band_gap_eV": 1.77, "gap_is_direct": true, "least_direct_gap_eV": 1.77, "density_g_per_cm3": 4.19, "volume_Å3_per_atom": 13.03, "magnetic_order": "antiferromagnetic", "kind_of_order_is_decided_in_this_method": false, "net_moment_μB_per_formula_unit": 0.0, "dimensions_of_bonding": 2, "is_polar": false, "nearest_neighbours_Å": {"Se–O": 1.67, "Al–O": 1.84, "Cu–O": 1.9}, "neighbours": {"Cu1 and Cu2": "6 O (4 at 1.90 to 1.99 and 2 at 2.47 to 2.51 Å)", "Al1 and Al2": "6 O at 1.84 to 2.04 Å [AlO₆ octahedron, uneven bonds, angles 74 to 99°]", "Se1, Se2, Se3 and Se4": "3 O at 1.67 to 1.75 Å [SeO₃ trigonal pyramid]", "O1 and O12": "1 Se at 1.73 to 1.74 Å, 1 Al at 1.91 to 1.92 Å and 1 Cu at 1.90 to 1.93 Å", "O2 and O11": "1 Se at 1.75 Å and 2 Al at 1.95 to 2.04 Å", "O3 and O10": "1 Se at 1.70 Å, 1 Al at 1.84 Å (Se–O–Al 132 to 133°) and 1 Cu at 2.47 to 2.51 Å", "O4 and O9": "1 Se at 1.70 to 1.71 Å and 1 Cu at 1.98 to 1.99 Å (Se–O–Cu 107 to 108°)", "O5, O6, O7 and O8": "1 Se at 1.67 to 1.71 Å and 1 Al at 1.84 to 1.86 Å (Se–O–Al 127 to 129°)"}, "shortest_distances_of_other_pairs_Å": {"Cu–Al": 3.53, "Al–Al": 3.67}, "lowest_mixture_of_other_formulas": [{"formula": "Cu3Al2(SeO3)6", "space_group": "P2_1/c", "share_of_atoms": 0.509, "formation_energy_eV_per_atom": -1.279, "structure_is_by_analogy": true}, {"formula": "Al2(SeO3)3", "space_group": "P6_3/m", "share_of_atoms": 0.491, "formation_energy_eV_per_atom": -1.738, "structure_is_by_analogy": true}], "energy_above_that_mixture_meV_per_atom": 5}, "notes_on_the_results": {"notes": ["The lowest orders that were compared lie within 1 meV per magnetic atom of each other, so in this method the crystal would order only below about 10 K, if at all, unless other pairs of spins couple more strongly.", "Through its 6 O, each Cu shares edges with 2 Se, and corners with 4 Al and 2 Se. Through its 6 O, each Al shares an edge with 1 Se, and corners with 2 Cu, 2 Al (Al–O–Al 134°) and 4 Se. Through their 3 O, Se1 and Se4 each share an edge with 1 Al, and corners with 1 Cu and 2 Al. Through their 3 O, Se2 and Se3 each share an edge with 1 Cu, and corners with 2 Al.", "The strongest bonds, judged by their lengths, form layers, and the shortest contact between those is Se–O at 2.95 Å.", "The relaxed crystal is itself among the listed phases, one built by analogy with a form of CuGa₂Se₄O₁₂.", "The magnetic order is undecided, since the lowest states are too close to rank with confidence.", "The gap depends on the order: in r²SCAN+rVV10 and on the same k-points, another state, with a net moment of 1.0 μB per formula unit, has a gap that is 0.15 eV narrower.", "The band gap is direct, at Γ. The valence bands are as high at a point near k = (0.17, 0.2, 0), to within 0.01 eV. The conduction bands are as low at the zone-boundary point k = (0.5, 0, −0.5), to within 0.01 eV. Here k is in the reciprocal axes of the conventional cell."]}, "run_times": {"relaxation_and_ground_state": ["The learned potential PET-MAD, first guess at the structure, which DFT may not use (76 atoms): 30 s on 4 vCPUs (AMD EPYC).", "r²SCAN+rVV10 single point, 21 runs: from 13 s (76 atoms, 15 k-points, light settings) to 95 s (152 atoms, 9 k-points, spin-polarised, light settings) on 16 vCPUs, summing to 13 min.", "r²SCAN+rVV10 relaxation, 4 runs (76 atoms, spin-polarised): from 52 s (48 k-points, 2 steps) to 3.0 min (15 k-points, 10 steps) on 16 vCPUs, summing to 6.1 min.", "r²SCAN+rVV10 single point with band energies, 2 runs (76 atoms, 48 k-points, spin-polarised): 2.2 min (bands at 63 k-points) and 4.5 min (bands at 44 k-points) on 16 vCPUs.", "Together these used 7.0 vCPU-hours."]}}